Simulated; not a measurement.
{"formula": "AlGeP", "space_group": "P3m1", "property": "point defect", "of": {"defect": "N on P's site", "site": ["P", "1b", "1/3", "2/3", 0.0816]}, "method": {"name": "r²SCAN supercell at one k-point, searched from several starting structures in PBEsol, corrected for its size, and set against HSE06's band edges", "program": "VASP 6.6.1, with our DFT code for the band edges and the permittivity, and pydefect 0.10.1 for the correction"}, "notes": ["An electron that might trap itself beside it wasn't sought. Only the nearest neighbours are listed, so longer bonds may be left out."], "caution": "Some of these results are doubtful; see the notes after them.", "values": {"host_band_gap_eV": 1.29, "stable_charges": [0], "transition_levels": [], "formation_energy_with_fermi_level_at_valence_band_top_eV": {"0": 2.05}, "formation_energy_with_fermi_level_in_mid_gap_eV": 2.05, "growth_for_these_energies": {"favours_the_defect": "most", "chemical_potentials_from_elements_at_0_K_eV": {"N": -1.82, "P": -0.05}, "in_equilibrium_with": ["the phases into which the crystal would decompose, in its place", "solid AlP from the Materials Project", "solid AlN from the Materials Project"]}}, "structure": {"cell": {"a": 3.92, "c": 9.641}, "sites": [["Al", "1a", 0, 0, 0], ["Al", "1b", "1/3", "2/3", 0.3268], ["Ge", "1a", 0, 0, 0.7411], ["Ge", "1c", "2/3", "1/3", 0.6521], ["P", "1b", "1/3", "2/3", 0.0816], ["P", "1c", "2/3", "1/3", 0.4067]], "relaxed_in": "r²SCAN", "starting_structure": "a calculated one from the Alexandria database"}, "ground_state": {"method": "r²SCAN", "program": "our DFT code", "energy_above_hull_meV_per_atom": 63, "magnetic_order": "none"}, "notes_on_the_results": {"notes": ["Charges from +2 to −2 were calculated, in a supercell of 54 atoms whose images lie 11.8 Å apart. There, at one mean-value k-point, away from Γ, VASP relaxed 16 defect structures with PBEsol, and then, with r²SCAN, the best at each charge that the defect held. A relaxation stops, often at its first step in the second functional, once it is predicted to gain under 4 meV more in the first or 8 meV in the second, and that gain is counted. One that runs out of steps may have up to 50 meV left. The size correction (after Kumagai and Oba) uses a static permittivity of 11.3 to 11.4 by axis. Of two sites it is on the one that is lowest at a charge of 0, by 0.29 eV in PBEsol. Its other charges were started only there, and on another site its levels may differ.", "Aligned by the mean electrostatic potential, HSE06's valence-band top lies 0.21 eV below r²SCAN's, and its conduction-band bottom 0.08 eV above r²SCAN's, whose gap is 1.00 eV with the supercell's settings. Unless it is said below, a deep level stays put while those edges move, so its depth changes by that edge's shift.", "The defect is neutral at every Fermi level, with no level in the gap.", "At a charge of 0, it has 4 Al at 1.98 to 2.04 Å, where P had 4 Al at 2.36 to 2.40 Å.", "These energies put the crystal 63 meV per atom above its competing phases of other formulas, so it is taken as level with them, which narrows the chemical potentials' range or fixes them.", "N₂ is taken as no richer than at 1000 K and 1 bar, and all else is at 0 K. No growth is in equilibrium with so unstable a crystal. Its own atoms' chemical potentials are on average 0.06 eV higher than those that are used, and one element's may be many times that, which would shift the formation energies, but not the levels.", "The remaining notes are on the crystal's structure and ground state.", "At its size, the gap in r²SCAN is typically 20 to 40% too narrow, by our tests, and can be under half the real one."], "on_the_method": {"known_error": "This sort of defect wasn't checked systematically, but donors' levels deeper than 0.1 eV were 0.4 eV from measured ones on average, and anion vacancies' 0.6 eV; formation energies were 0.5 eV off for Schottky and Frenkel pairs, nearly all in halides, and a like calculation of neutral oxygen vacancies was 0.8 eV off."}}, "run_times": {"this_property": ["Our DFT code, r²SCAN single point (6 atoms, 72 k-points): 6 s on 4 vCPUs (AMD EPYC).", "Our DFT code, HSE06 single point (6 atoms, 144 k-points): 27 s on 16 vCPUs (AMD EPYC).", "Our DFT code, r²SCAN single point with band energies (6 atoms, 144 k-points, bands at 4 k-points): 5 s on 4 vCPUs (AMD EPYC).", "Our DFT code, r²SCAN DFPT Γ-point phonons, permittivity and Born charges with their ground state (6 atoms, 243 k-points, 1,125-point k-mesh for the density and further k-points of its own for the field's response): 39 s on 16 vCPUs (AMD EPYC).", "pydefect, finite-size charge corrections, 12 runs: 2 s each on 4 vCPUs (Intel Xeon), summing to 24 s.", "Its runs, timed or not, include those on the perfect crystal, and any on an element, but not those behind its hull of competing phases."]}}